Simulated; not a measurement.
{"material": "amorphous Ga₀.₅Si₀.₅O₁.₅N₀.₁₇ on 4H-SiC", "family": "amorphous insulators on GaN and silicon carbide", "design": {"channel": "4H-SiC", "host": "Si", "guest": "Ga", "share": 0.5, "nitrogen": 0.1}, "what": "one periodic stack of amorphous Ga₀.₅Si₀.₅O₁.₅N₀.₁₇ and 4H-SiC(0001), with two interfaces", "formula": "Ga21C120H24N7O75Si141", "method": "Quenched from the melt with the learned potential PET-MAD, and partly relaxed in r²SCAN with the channel's inner planes held. The barriers use this stack's line-up, HSE06 edges for the channel, and dielectric-dependent PBE0 edges for the vibrating glass. The channel is two mirrored halves, whose backs are capped with hydrogen and face each other across a gap.", "check_against_measurements": {"summary": "Barriers for holes were compared with 18 photoemission values from three groups, mostly of simple oxides on GaN. A change of insulator within one group's values was 0.63 eV off, against 1.03 eV for predicting no change, but among the metal oxides alone it was hardly better than predicting no change. Barriers for electrons failed the same check (1.6 eV off, no better than no change), and oxynitrides, the interface's own dipole and the other properties are unchecked.", "properties": {"barrier for holes": {"bar": "missed, with an error in a change of 0.63 eV, where 0.5 was allowed and predicting no change gives 1.03", "least_change_taken_as_resolved": "0.65 eV"}}, "failed": {"barrier for electrons": "an error in a change of 1.63 eV, against a bar of 0.50 and 1.60 for predicting no change"}}, "known_limit": "Against 12 measured cases on GaN and SiC, ten of this method's conduction edges were within about 0.8 eV, as often high as low. MgO's was about 3 eV too low, and that of an oxide of Al and Ti 1.5 eV too high. So a change in the barrier for electrons between insulators was no better than predicting none.", "caveats": ["By our own rule, a cell is partly crystallised if its cations' strongest Bragg peak is over half a perfect crystal's. Glassy ones have 0.15 to 0.4 of it, and some lie between.", "The hybrid's gaps of these glasses can miss those of real films by about 2 eV either way. Silica's is 9.9 eV against a measured 8.9 (Afanas'ev and Stesmans, 2000), and MgO's barriers on GaN are 2.3 eV for holes and 0.1 for electrons, against a measured 1.2 and 2.8 (Supardan and colleagues, 2019)."], "against_photoemission": "This very pair wasn't compared. In the check's SiO₂ on 4H-SiC, the insulator's conduction edge over the channel's valence edge is 0.13 eV above one group's measured value, and the barrier for holes is 0.88 eV above one group's measured value. Nitrogen moves the valence edge, and this design may miss by another amount.", "quench_ps": 13.8, "partly_crystallised": false, "strongest_bragg_peak_of_the_cations": 0.165, "barriers_ev": {"electrons": -0.037, "holes": 3.256}, "r2scan_gap_at_one_k_point_ev": 2.076, "largest_force_left_ev_angstrom": 0.073, "structure_from_learned_potential": {"lattice_angstrom": [[9.228, 5.328, 0.0], [-9.228, 5.328, 0.0], [0.0, 0.0, 46.248]], "sites_fractional": [["Si", 0.0043, 0.509, 0.5919], ["Si", 0.1708, 0.8419, 0.5913], ["Si", 0.9945, 0.999, 0.5923], ["Si", 0.1667, 0.3316, 0.5914], ["Si", 0.3301, 0.6669, 0.5928], ["Si", 0.3343, 0.1677, 0.5921], ["Si", 0.4998, 0.5023, 0.5936], ["Si", 0.665, 0.8391, 0.5926], ["Si", 0.5003, 0.002, 0.5928], ["Si", 0.6696, 0.3383, 0.5927], ["Si", 0.8375, 0.6746, 0.5938], ["Si", 0.8364, 0.1707, 0.593], ["C", 0.1685, 0.6726, 0.5782], ["C", 0.3373, 0.0048, 0.5782], ["C", 0.1645, 0.1648, 0.5787], ["C", 0.3327, 0.5006, 0.5792], ["C", 0.4967, 0.8332, 0.5789], ["C", 0.502, 0.3367, 0.5792], ["C", 0.6675, 0.6702, 0.5805], ["C", 0.8324, 0.0044, 0.5784], ["C", 0.6697, 0.1705, 0.5797], ["C", 0.8355, 0.5061, 0.5797], ["C", 0.0011, 0.8369, 0.5785], ["C", 0.0015, 0.3374, 0.5797], ["Si", 0.1672, 0.6679, 0.5378], ["Si", 0.3342, 0.0008, 0.5379], ["Si", 0.1661, 0.1659, 0.538], ["Si", 0.3335, 0.5002, 0.5383], ["Si", 0.499, 0.833, 0.5383], ["Si", 0.5005, 0.334, 0.5384], ["Si", 0.6667, 0.6671, 0.5389], ["Si", 0.8331, 0.0009, 0.538], ["Si", 0.6671, 0.1671, 0.5385], ["Si", 0.8336, 0.5015, 0.5384], ["Si", 0.9999, 0.8338, 0.538], ["Si", 1.0, 0.3337, 0.5382], ["C", 0.1667, 0.5, 0.5246], ["C", 0.3333, 0.8333, 0.5246], ["C", 0.1667, 1.0, 0.5246], ["C", 0.3333, 0.3333, 0.5246], ["C", 0.5, 0.6667, 0.5246], ["C", 0.5, 0.1667, 0.5246], ["C", 0.6667, 0.5, 0.5246], ["C", 0.8333, 0.8333, 0.5246], ["C", 0.6667, 1.0, 0.5246], ["C", 0.8333, 0.3333, 0.5246], ["C", 0.0, 0.6667, 0.5246], ["C", 0.0, 0.1667, 0.5246], ["Si", 0.1667, 0.5, 0.4837], ["Si", 0.3333, 0.8333, 0.4837], ["Si", 0.1667, 1.0, 0.4837], ["Si", 0.3333, 0.3333, 0.4837], ["Si", 0.5, 0.6667, 0.4837], ["Si", 0.5, 0.1667, 0.4837], ["Si", 0.6667, 0.5, 0.4837], ["Si", 0.8333, 0.8333, 0.4837], ["Si", 0.6667, 1.0, 0.4837], ["Si", 0.8333, 0.3333, 0.4837], ["Si", 0.0, 0.6667, 0.4837], ["Si", 0.0, 0.1667, 0.4837], ["C", 0.1667, 0.6667, 0.47], ["C", 0.3333, 0.0, 0.47], ["C", 0.1667, 0.1667, 0.47], ["C", 0.3333, 0.5, 0.47], ["C", 0.5, 0.8333, 0.47], ["C", 0.5, 0.3333, 0.47], ["C", 0.6667, 0.6667, 0.47], ["C", 0.8333, 0.0, 0.47], ["C", 0.6667, 0.1667, 0.47], ["C", 0.8333, 0.5, 0.47], ["C", 0.0, 0.8333, 0.47], ["C", 0.0, 0.3333, 0.47], ["Si", 0.1667, 0.6667, 0.4292], ["Si", 0.3333, 0.0, 0.4292], ["Si", 0.1667, 0.1667, 0.4292], ["Si", 0.3333, 0.5, 0.4292], ["Si", 0.5, 0.8333, 0.4292], ["Si", 0.5, 0.3333, 0.4292], ["Si", 0.6667, 0.6667, 0.4292], ["Si", 0.8333, 0.0, 0.4292], ["Si", 0.6667, 0.1667, 0.4292], ["Si", 0.8333, 0.5, 0.4292], ["Si", 0.0, 0.8333, 0.4292], ["Si", 0.0, 0.3333, 0.4292], ["C", 1.0, 0.5, 0.4157], ["C", 0.1667, 0.8333, 0.4157], ["C", 0.0, 0.0, 0.4157], ["C", 0.1667, 0.3333, 0.4157], ["C", 0.3333, 0.6667, 0.4157], ["C", 0.3333, 0.1667, 0.4157], ["C", 0.5, 0.5, 0.4157], ["C", 0.6667, 0.8333, 0.4157], ["C", 0.5, 1.0, 0.4157], ["C", 0.6667, 0.3333, 0.4157], ["C", 0.8333, 0.6667, 0.4157], ["C", 0.8333, 0.1667, 0.4157], ["Si", 1.0, 0.5, 0.3748], ["Si", 0.1667, 0.8333, 0.3748], ["Si", 0.0, 0.0, 0.3748], ["Si", 0.1667, 0.3333, 0.3748], ["Si", 0.3333, 0.6667, 0.3748], ["Si", 0.3333, 0.1667, 0.3748], ["Si", 0.5, 0.5, 0.3748], ["Si", 0.6667, 0.8333, 0.3748], ["Si", 0.5, 1.0, 0.3748], ["Si", 0.6667, 0.3333, 0.3748], ["Si", 0.8333, 0.6667, 0.3748], ["Si", 0.8333, 0.1667, 0.3748], ["C", 0.1667, 0.6667, 0.3611], ["C", 0.3333, 0.0, 0.3611], ["C", 0.1667, 0.1667, 0.3611], ["C", 0.3333, 0.5, 0.3611], ["C", 0.5, 0.8333, 0.3611], ["C", 0.5, 0.3333, 0.3611], ["C", 0.6667, 0.6667, 0.3611], ["C", 0.8333, 0.0, 0.3611], ["C", 0.6667, 0.1667, 0.3611], ["C", 0.8333, 0.5, 0.3611], ["C", 0.0, 0.8333, 0.3611], ["C", 0.0, 0.3333, 0.3611], ["H", 0.1667, 0.6667, 0.338], ["H", 0.3333, 0.0, 0.338], ["H", 0.1667, 0.1667, 0.338], ["H", 0.3333, 0.5, 0.338], ["H", 0.5, 0.8333, 0.338], ["H", 0.5, 0.3333, 0.338], ["H", 0.6667, 0.6667, 0.338], ["H", 0.8333, 0.0, 0.338], ["H", 0.6667, 0.1667, 0.338], ["H", 0.8333, 0.5, 0.338], ["H", 0.0, 0.8333, 0.338], ["H", 0.0, 0.3333, 0.338], ["Si", 0.9998, 0.5014, 0.0013], ["Si", 0.1641, 0.8339, 0.0006], ["Si", 0.0011, 0.0007, 0.0002], ["Si", 0.1707, 0.3429, 0.9984], ["Si", 0.331, 0.6691, 0.0019], ["Si", 0.3331, 0.1712, 0.9974], ["Si", 0.5044, 0.4995, 0.0017], ["Si", 0.6613, 0.8242, 0.9975], ["Si", 0.5011, 0.0016, 0.9971], ["Si", 0.671, 0.3347, 0.9994], ["Si", 0.8363, 0.67, 0.0015], ["Si", 0.8349, 0.1692, 0.9999], ["C", 0.1643, 0.6682, 0.0146], ["C", 0.3341, 0.0024, 0.0116], ["C", 0.1668, 0.172, 0.012], ["C", 0.3366, 0.5029, 0.0139], ["C", 0.5015, 0.8357, 0.0123], ["C", 0.502, 0.3315, 0.0131], ["C", 0.6686, 0.6677, 0.0144], ["C", 0.8297, 0.9972, 0.0112], ["C", 0.6664, 0.1662, 0.0131], ["C", 0.8334, 0.5017, 0.0142], ["C", 0.001, 0.8364, 0.0154], ["C", 0.0024, 0.3351, 0.0139], ["Si", 0.1658, 0.667, 0.055], ["Si", 0.334, 0.001, 0.0534], ["Si", 0.1668, 0.168, 0.0536], ["Si", 0.3335, 0.5, 0.0546], ["Si", 0.501, 0.8345, 0.0538], ["Si", 0.5004, 0.3323, 0.0541], ["Si", 0.6671, 0.6674, 0.0548], ["Si", 0.832, 0.999, 0.0535], ["Si", 0.6661, 0.1662, 0.054], ["Si", 0.833, 0.5001, 0.0547], ["Si", 0.0003, 0.8339, 0.0551], ["Si", 0.0007, 0.3334, 0.0545], ["C", 0.1667, 0.5, 0.0679], ["C", 0.3333, 0.8333, 0.0679], ["C", 0.1667, 1.0, 0.0679], ["C", 0.3333, 0.3333, 0.0679], ["C", 0.5, 0.6667, 0.0679], ["C", 0.5, 0.1667, 0.0679], ["C", 0.6667, 0.5, 0.0679], ["C", 0.8333, 0.8333, 0.0679], ["C", 0.6667, 1.0, 0.0679], ["C", 0.8333, 0.3333, 0.0679], ["C", 0.0, 0.6667, 0.0679], ["C", 0.0, 0.1667, 0.0679], ["Si", 0.1667, 0.5, 0.1089], ["Si", 0.3333, 0.8333, 0.1089], ["Si", 0.1667, 1.0, 0.1089], ["Si", 0.3333, 0.3333, 0.1089], ["Si", 0.5, 0.6667, 0.1089], ["Si", 0.5, 0.1667, 0.1089], ["Si", 0.6667, 0.5, 0.1089], ["Si", 0.8333, 0.8333, 0.1089], ["Si", 0.6667, 1.0, 0.1089], ["Si", 0.8333, 0.3333, 0.1089], ["Si", 0.0, 0.6667, 0.1089], ["Si", 0.0, 0.1667, 0.1089], ["C", 0.1667, 0.6667, 0.1225], ["C", 0.3333, 0.0, 0.1225], ["C", 0.1667, 0.1667, 0.1225], ["C", 0.3333, 0.5, 0.1225], ["C", 0.5, 0.8333, 0.1225], ["C", 0.5, 0.3333, 0.1225], ["C", 0.6667, 0.6667, 0.1225], ["C", 0.8333, 0.0, 0.1225], ["C", 0.6667, 0.1667, 0.1225], ["C", 0.8333, 0.5, 0.1225], ["C", 0.0, 0.8333, 0.1225], ["C", 0.0, 0.3333, 0.1225], ["Si", 0.1667, 0.6667, 0.1633], ["Si", 0.3333, 0.0, 0.1633], ["Si", 0.1667, 0.1667, 0.1633], ["Si", 0.3333, 0.5, 0.1633], ["Si", 0.5, 0.8333, 0.1633], ["Si", 0.5, 0.3333, 0.1633], ["Si", 0.6667, 0.6667, 0.1633], ["Si", 0.8333, 0.0, 0.1633], ["Si", 0.6667, 0.1667, 0.1633], ["Si", 0.8333, 0.5, 0.1633], ["Si", 0.0, 0.8333, 0.1633], ["Si", 0.0, 0.3333, 0.1633], ["C", 1.0, 0.5, 0.1768], ["C", 0.1667, 0.8333, 0.1768], ["C", 0.0, 0.0, 0.1768], ["C", 0.1667, 0.3333, 0.1768], ["C", 0.3333, 0.6667, 0.1768], ["C", 0.3333, 0.1667, 0.1768], ["C", 0.5, 0.5, 0.1768], ["C", 0.6667, 0.8333, 0.1768], ["C", 0.5, 1.0, 0.1768], ["C", 0.6667, 0.3333, 0.1768], ["C", 0.8333, 0.6667, 0.1768], ["C", 0.8333, 0.1667, 0.1768], ["Si", 1.0, 0.5, 0.2178], ["Si", 0.1667, 0.8333, 0.2178], ["Si", 0.0, 0.0, 0.2178], ["Si", 0.1667, 0.3333, 0.2178], ["Si", 0.3333, 0.6667, 0.2178], ["Si", 0.3333, 0.1667, 0.2178], ["Si", 0.5, 0.5, 0.2178], ["Si", 0.6667, 0.8333, 0.2178], ["Si", 0.5, 1.0, 0.2178], ["Si", 0.6667, 0.3333, 0.2178], ["Si", 0.8333, 0.6667, 0.2178], ["Si", 0.8333, 0.1667, 0.2178], ["C", 0.1667, 0.6667, 0.2314], ["C", 0.3333, 0.0, 0.2314], ["C", 0.1667, 0.1667, 0.2314], ["C", 0.3333, 0.5, 0.2314], ["C", 0.5, 0.8333, 0.2314], ["C", 0.5, 0.3333, 0.2314], ["C", 0.6667, 0.6667, 0.2314], ["C", 0.8333, 0.0, 0.2314], ["C", 0.6667, 0.1667, 0.2314], ["C", 0.8333, 0.5, 0.2314], ["C", 0.0, 0.8333, 0.2314], ["C", 0.0, 0.3333, 0.2314], ["H", 0.1667, 0.6667, 0.2545], ["H", 0.3333, 0.0, 0.2545], ["H", 0.1667, 0.1667, 0.2545], ["H", 0.3333, 0.5, 0.2545], ["H", 0.5, 0.8333, 0.2545], ["H", 0.5, 0.3333, 0.2545], ["H", 0.6667, 0.6667, 0.2545], ["H", 0.8333, 0.0, 0.2545], ["H", 0.6667, 0.1667, 0.2545], ["H", 0.8333, 0.5, 0.2545], ["H", 0.0, 0.8333, 0.2545], ["H", 0.0, 0.3333, 0.2545], ["O", 0.1849, 0.9118, 0.8124], ["O", 0.021, 0.5231, 0.6271], ["Si", 0.1723, 0.4271, 0.7667], ["O", 0.6046, 0.5579, 0.8615], ["N", 0.0502, 0.8992, 0.6724], ["Si", 0.3024, 0.0839, 0.8066], ["Ga", 0.8423, 0.9837, 0.8478], ["O", 0.7085, 0.4199, 0.8896], ["O", 0.3191, 0.0101, 0.678], ["O", 0.2173, 0.1611, 0.79], ["Si", 0.9971, 0.8312, 0.9528], ["O", 0.1256, 0.458, 0.6697], ["O", 0.8847, 0.9562, 0.8836], ["N", 0.3591, 0.6461, 0.8592], ["Si", 0.4513, 0.3386, 0.7017], ["Si", 0.474, 0.9984, 0.9264], ["Ga", 0.7945, 0.5829, 0.7547], ["Ga", 0.6119, 0.9228, 0.7226], ["O", 0.8441, 0.1948, 0.9647], ["O", 0.3304, 0.1697, 0.627], ["O", 0.3056, 0.6516, 0.6281], ["O", 0.6485, 0.0906, 0.814], ["O", 0.1953, 0.3166, 0.8493], ["O", 0.3325, 0.1916, 0.9632], ["O", 0.9054, 0.1669, 0.8296], ["O", 0.4951, 0.8758, 0.7725], ["Ga", 0.9514, 0.5606, 0.8128], ["O", 0.5038, 0.0187, 0.7296], ["Si", 0.5677, 0.6305, 0.9434], ["O", 0.0392, 0.5965, 0.7201], ["O", 0.2393, 0.8384, 0.7498], ["O", 0.5472, 0.3311, 0.6756], ["Si", 0.9018, 0.8414, 0.6502], ["O", 0.8497, 0.754, 0.7306], ["Ga", 0.9008, 0.9373, 0.7458], ["O", 0.7684, 0.8042, 0.6721], ["O", 0.0067, 0.0008, 0.8272], ["O", 0.5076, 0.0048, 0.6276], ["O", 0.6677, 0.8573, 0.6272], ["Si", 0.8899, 0.4492, 0.71], ["O", 0.6643, 0.1783, 0.6715], ["Ga", 0.1176, 0.0765, 0.6915], ["O", 0.3078, 0.665, 0.9674], ["Si", 0.7306, 0.283, 0.895], ["Ga", 0.5066, 0.5632, 0.752], ["Ga", 0.2562, 0.224, 0.7506], ["O", 0.3561, 0.1681, 0.8367], ["O", 0.8035, 0.9112, 0.7803], ["O", 0.1669, 0.107, 0.8957], ["N", 0.0759, 0.0985, 0.731], ["O", 0.465, 0.8599, 0.9106], ["Si", 0.0447, 0.8697, 0.8321], ["O", 0.5211, 0.5019, 0.9668], ["O", 0.8441, 0.172, 0.6301], ["Si", 0.8486, 0.3402, 0.9516], ["Si", 0.1143, 0.6679, 0.7507], ["O", 0.6548, 0.6096, 0.9171], ["O", 0.4042, 0.0736, 0.7812], ["O", 0.1942, 0.5876, 0.764], ["O", 0.5071, 0.002, 0.9618], ["Ga", 0.6453, 0.9348, 0.7983], ["O", 0.4111, 0.5849, 0.9281], ["O", 0.1473, 0.3916, 0.8016], ["O", 0.8208, 0.37, 0.8117], ["O", 0.8551, 0.6993, 0.6292], ["Ga", 0.7461, 0.7337, 0.8024], ["Si", 0.9625, 0.1991, 0.7207], ["Ga", 0.6542, 0.9977, 0.6474], ["Si", 0.5952, 0.4786, 0.8924], ["O", 0.8096, 0.0409, 0.729], ["O", 0.1827, 0.7246, 0.6697], ["O", 0.1639, 0.3129, 0.6275], ["O", 0.8528, 0.6894, 0.966], ["O", 0.867, 0.344, 0.9173], ["O", 0.5654, 0.9173, 0.6834], ["Si", 0.6904, 0.3367, 0.6621], ["Si", 0.4064, 0.9527, 0.76], ["O", 0.8367, 0.4636, 0.6772], ["O", 0.7653, 0.4343, 0.7319], ["O", 0.9866, 0.4842, 0.9659], ["O", 0.0015, 0.9781, 0.9651], ["N", 0.3149, 0.4225, 0.7532], ["O", 0.4037, 0.2276, 0.7282], ["Ga", 0.3355, 0.1794, 0.9242], ["O", 0.9007, 0.304, 0.7084], ["N", 0.4274, 0.3357, 0.8984], ["O", 0.3315, 0.0082, 0.9207], ["O", 0.173, 0.5551, 0.9171], ["Ga", 0.0118, 0.2797, 0.6539], ["O", 0.4847, 0.4917, 0.6288], ["Si", 0.1877, 0.8749, 0.6611], ["O", 0.0921, 0.5867, 0.8364], ["Ga", 0.4912, 0.0437, 0.6886], ["O", 0.7025, 0.3392, 0.9642], ["O", 0.5471, 0.5084, 0.7122], ["O", 0.7625, 0.2346, 0.8639], ["Ga", 0.6952, 0.6999, 0.7038], ["O", 0.6858, 0.353, 0.6278], ["O", 0.1368, 0.8247, 0.9655], ["Ga", 0.1998, 0.5001, 0.84], ["Si", 0.0273, 0.9447, 0.8917], ["O", 0.993, 0.8381, 0.9187], ["O", 0.2949, 0.2828, 0.6832], ["O", 0.5823, 0.7429, 0.7293], ["Ga", 0.3387, 0.3262, 0.6441], ["O", 0.1813, 0.8599, 0.626], ["O", 0.6407, 0.7838, 0.962], ["O", 0.6056, 0.1447, 0.9116], ["O", 0.9778, 0.6329, 0.773], ["Ga", 0.5386, 0.678, 0.8533], ["Si", 0.2519, 0.5322, 0.9445], ["Ga", 0.0992, 0.2075, 0.817], ["O", 0.0277, 0.2979, 0.7513], ["Ga", 0.304, 0.2476, 0.8677], ["O", 0.1849, 0.3795, 0.9628], ["Ga", 0.333, 0.6867, 0.8966], ["Si", 0.1628, 0.5933, 0.6491], ["N", 0.6754, 0.8261, 0.8291], ["Si", 0.7836, 0.2261, 0.8294], ["O", 0.9962, 0.1628, 0.685], ["O", 0.0653, 0.8621, 0.866], ["O", 0.9659, 0.9814, 0.6275], ["O", 0.9047, 0.7179, 0.82], ["N", 0.6496, 0.5774, 0.7779]]}, "structure_after_r2scan": {"lattice_angstrom": [[9.228, 5.328, 0.0], [-9.228, 5.328, 0.0], [0.0, 0.0, 46.248]], "sites_fractional": [["Si", 0.0028, 0.5068, 0.592], ["Si", 0.1694, 0.839, 0.5913], ["Si", 0.9935, 0.9967, 0.5923], ["Si", 0.1655, 0.3296, 0.5914], ["Si", 0.3285, 0.6643, 0.5928], ["Si", 0.3329, 0.1653, 0.5921], ["Si", 0.4987, 0.5002, 0.5936], ["Si", 0.6641, 0.8363, 0.5926], ["Si", 0.4988, 0.9997, 0.5928], ["Si", 0.6685, 0.3358, 0.5927], ["Si", 0.8358, 0.6719, 0.5935], ["Si", 0.8348, 0.1684, 0.5929], ["C", 0.1672, 0.6705, 0.5783], ["C", 0.3357, 0.0024, 0.5784], ["C", 0.1635, 0.163, 0.5788], ["C", 0.3317, 0.4989, 0.5793], ["C", 0.4958, 0.8311, 0.5792], ["C", 0.5012, 0.3346, 0.5794], ["C", 0.6664, 0.6681, 0.5804], ["C", 0.8317, 0.0024, 0.5785], ["C", 0.6682, 0.1683, 0.5798], ["C", 0.8342, 0.5037, 0.5798], ["C", 0.0002, 0.8348, 0.5787], ["C", 0.0004, 0.3357, 0.5799], ["Si", 0.167, 0.6676, 0.5379], ["Si", 0.3341, 0.0005, 0.5379], ["Si", 0.1658, 0.1654, 0.538], ["Si", 0.3332, 0.4998, 0.5383], ["Si", 0.4987, 0.8324, 0.5384], ["Si", 0.5004, 0.3336, 0.5384], ["Si", 0.6664, 0.6666, 0.5388], ["Si", 0.8329, 0.0006, 0.538], ["Si", 0.6669, 0.1666, 0.5385], ["Si", 0.8335, 0.5012, 0.5384], ["Si", 0.9999, 0.8335, 0.538], ["Si", 0.9998, 0.3333, 0.5383], ["C", 0.1667, 0.5, 0.5246], ["C", 0.3333, 0.8333, 0.5246], ["C", 0.1667, 1.0, 0.5246], ["C", 0.3333, 0.3333, 0.5246], ["C", 0.5, 0.6667, 0.5246], ["C", 0.5, 0.1667, 0.5246], ["C", 0.6667, 0.5, 0.5246], ["C", 0.8333, 0.8333, 0.5246], ["C", 0.6667, 1.0, 0.5246], ["C", 0.8333, 0.3333, 0.5246], ["C", 0.0, 0.6667, 0.5246], ["C", 0.0, 0.1667, 0.5246], ["Si", 0.1667, 0.5, 0.4837], ["Si", 0.3333, 0.8333, 0.4837], ["Si", 0.1667, 1.0, 0.4837], ["Si", 0.3333, 0.3333, 0.4837], ["Si", 0.5, 0.6667, 0.4837], ["Si", 0.5, 0.1667, 0.4837], ["Si", 0.6667, 0.5, 0.4837], ["Si", 0.8333, 0.8333, 0.4837], ["Si", 0.6667, 1.0, 0.4837], ["Si", 0.8333, 0.3333, 0.4837], ["Si", 0.0, 0.6667, 0.4837], ["Si", 0.0, 0.1667, 0.4837], ["C", 0.1667, 0.6667, 0.47], ["C", 0.3333, 0.0, 0.47], ["C", 0.1667, 0.1667, 0.47], ["C", 0.3333, 0.5, 0.47], ["C", 0.5, 0.8333, 0.47], ["C", 0.5, 0.3333, 0.47], ["C", 0.6667, 0.6667, 0.47], ["C", 0.8333, 0.0, 0.47], ["C", 0.6667, 0.1667, 0.47], ["C", 0.8333, 0.5, 0.47], ["C", 0.0, 0.8333, 0.47], ["C", 0.0, 0.3333, 0.47], ["Si", 0.1667, 0.6667, 0.4292], ["Si", 0.3333, 0.0, 0.4292], ["Si", 0.1667, 0.1667, 0.4292], ["Si", 0.3333, 0.5, 0.4292], ["Si", 0.5, 0.8333, 0.4292], ["Si", 0.5, 0.3333, 0.4292], ["Si", 0.6667, 0.6667, 0.4292], ["Si", 0.8333, 0.0, 0.4292], ["Si", 0.6667, 0.1667, 0.4292], ["Si", 0.8333, 0.5, 0.4292], ["Si", 0.0, 0.8333, 0.4292], ["Si", 0.0, 0.3333, 0.4292], ["C", 1.0, 0.5, 0.4157], ["C", 0.1667, 0.8333, 0.4157], ["C", 0.0, 0.0, 0.4157], ["C", 0.1667, 0.3333, 0.4157], ["C", 0.3333, 0.6667, 0.4157], ["C", 0.3333, 0.1667, 0.4157], ["C", 0.5, 0.5, 0.4157], ["C", 0.6667, 0.8333, 0.4157], ["C", 0.5, 1.0, 0.4157], ["C", 0.6667, 0.3333, 0.4157], ["C", 0.8333, 0.6667, 0.4157], ["C", 0.8333, 0.1667, 0.4157], ["Si", 1.0, 0.5, 0.3748], ["Si", 0.1667, 0.8333, 0.3748], ["Si", 0.0, 0.0, 0.3748], ["Si", 0.1667, 0.3333, 0.3748], ["Si", 0.3333, 0.6667, 0.3748], ["Si", 0.3333, 0.1667, 0.3748], ["Si", 0.5, 0.5, 0.3748], ["Si", 0.6667, 0.8333, 0.3748], ["Si", 0.5, 1.0, 0.3748], ["Si", 0.6667, 0.3333, 0.3748], ["Si", 0.8333, 0.6667, 0.3748], ["Si", 0.8333, 0.1667, 0.3748], ["C", 0.1667, 0.6667, 0.3611], ["C", 0.3333, 0.0, 0.3611], ["C", 0.1667, 0.1667, 0.3611], ["C", 0.3333, 0.5, 0.3611], ["C", 0.5, 0.8333, 0.3611], ["C", 0.5, 0.3333, 0.3611], ["C", 0.6667, 0.6667, 0.3611], ["C", 0.8333, 0.0, 0.3611], ["C", 0.6667, 0.1667, 0.3611], ["C", 0.8333, 0.5, 0.3611], ["C", 0.0, 0.8333, 0.3611], ["C", 0.0, 0.3333, 0.3611], ["H", 0.1667, 0.6667, 0.338], ["H", 0.3333, 0.0, 0.338], ["H", 0.1667, 0.1667, 0.338], ["H", 0.3333, 0.5, 0.338], ["H", 0.5, 0.8333, 0.338], ["H", 0.5, 0.3333, 0.338], ["H", 0.6667, 0.6667, 0.338], ["H", 0.8333, 0.0, 0.338], ["H", 0.6667, 0.1667, 0.338], ["H", 0.8333, 0.5, 0.338], ["H", 0.0, 0.8333, 0.338], ["H", 0.0, 0.3333, 0.338], ["Si", 0.9991, 0.4987, 0.0015], ["Si", 0.164, 0.8315, 0.0009], ["Si", 0.0003, 0.9979, 0.0002], ["Si", 0.1698, 0.3393, 0.9989], ["Si", 0.3301, 0.666, 0.0019], ["Si", 0.3324, 0.1679, 0.9978], ["Si", 0.5032, 0.4967, 0.0018], ["Si", 0.6606, 0.8213, 0.9976], ["Si", 0.5003, 0.9985, 0.9973], ["Si", 0.6703, 0.3322, 0.9996], ["Si", 0.8353, 0.6669, 0.0018], ["Si", 0.8342, 0.1664, 0.0002], ["C", 0.1643, 0.6659, 0.0145], ["C", 0.334, 1.0, 0.0117], ["C", 0.166, 0.1689, 0.012], ["C", 0.3361, 0.5005, 0.014], ["C", 0.5006, 0.8329, 0.0122], ["C", 0.5013, 0.3292, 0.0131], ["C", 0.6677, 0.6649, 0.0144], ["C", 0.8293, 0.9949, 0.0111], ["C", 0.6655, 0.1635, 0.0131], ["C", 0.833, 0.4994, 0.0142], ["C", 0.0005, 0.834, 0.0154], ["C", 0.0018, 0.3325, 0.0141], ["Si", 0.1657, 0.6664, 0.0549], ["Si", 0.3339, 0.0004, 0.0535], ["Si", 0.1665, 0.1673, 0.0537], ["Si", 0.3335, 0.4996, 0.0546], ["Si", 0.5008, 0.8338, 0.0538], ["Si", 0.5004, 0.3319, 0.0541], ["Si", 0.667, 0.6669, 0.0547], ["Si", 0.8318, 0.9984, 0.0535], ["Si", 0.6657, 0.1657, 0.054], ["Si", 0.833, 0.4998, 0.0547], ["Si", 0.0002, 0.8335, 0.0552], ["Si", 0.0006, 0.333, 0.0545], ["C", 0.1667, 0.5, 0.0679], ["C", 0.3333, 0.8333, 0.0679], ["C", 0.1667, 1.0, 0.0679], ["C", 0.3333, 0.3333, 0.0679], ["C", 0.5, 0.6667, 0.0679], ["C", 0.5, 0.1667, 0.0679], ["C", 0.6667, 0.5, 0.0679], ["C", 0.8333, 0.8333, 0.0679], ["C", 0.6667, 1.0, 0.0679], ["C", 0.8333, 0.3333, 0.0679], ["C", 0.0, 0.6667, 0.0679], ["C", 0.0, 0.1667, 0.0679], ["Si", 0.1667, 0.5, 0.1089], ["Si", 0.3333, 0.8333, 0.1089], ["Si", 0.1667, 1.0, 0.1089], ["Si", 0.3333, 0.3333, 0.1089], ["Si", 0.5, 0.6667, 0.1089], ["Si", 0.5, 0.1667, 0.1089], ["Si", 0.6667, 0.5, 0.1089], ["Si", 0.8333, 0.8333, 0.1089], ["Si", 0.6667, 1.0, 0.1089], ["Si", 0.8333, 0.3333, 0.1089], ["Si", 0.0, 0.6667, 0.1089], ["Si", 0.0, 0.1667, 0.1089], ["C", 0.1667, 0.6667, 0.1225], ["C", 0.3333, 0.0, 0.1225], ["C", 0.1667, 0.1667, 0.1225], ["C", 0.3333, 0.5, 0.1225], ["C", 0.5, 0.8333, 0.1225], ["C", 0.5, 0.3333, 0.1225], ["C", 0.6667, 0.6667, 0.1225], ["C", 0.8333, 0.0, 0.1225], ["C", 0.6667, 0.1667, 0.1225], ["C", 0.8333, 0.5, 0.1225], ["C", 0.0, 0.8333, 0.1225], ["C", 0.0, 0.3333, 0.1225], ["Si", 0.1667, 0.6667, 0.1633], ["Si", 0.3333, 0.0, 0.1633], ["Si", 0.1667, 0.1667, 0.1633], ["Si", 0.3333, 0.5, 0.1633], ["Si", 0.5, 0.8333, 0.1633], ["Si", 0.5, 0.3333, 0.1633], ["Si", 0.6667, 0.6667, 0.1633], ["Si", 0.8333, 0.0, 0.1633], ["Si", 0.6667, 0.1667, 0.1633], ["Si", 0.8333, 0.5, 0.1633], ["Si", 0.0, 0.8333, 0.1633], ["Si", 0.0, 0.3333, 0.1633], ["C", 1.0, 0.5, 0.1768], ["C", 0.1667, 0.8333, 0.1768], ["C", 0.0, 0.0, 0.1768], ["C", 0.1667, 0.3333, 0.1768], ["C", 0.3333, 0.6667, 0.1768], ["C", 0.3333, 0.1667, 0.1768], ["C", 0.5, 0.5, 0.1768], ["C", 0.6667, 0.8333, 0.1768], ["C", 0.5, 1.0, 0.1768], ["C", 0.6667, 0.3333, 0.1768], ["C", 0.8333, 0.6667, 0.1768], ["C", 0.8333, 0.1667, 0.1768], ["Si", 1.0, 0.5, 0.2178], ["Si", 0.1667, 0.8333, 0.2178], ["Si", 0.0, 0.0, 0.2178], ["Si", 0.1667, 0.3333, 0.2178], ["Si", 0.3333, 0.6667, 0.2178], ["Si", 0.3333, 0.1667, 0.2178], ["Si", 0.5, 0.5, 0.2178], ["Si", 0.6667, 0.8333, 0.2178], ["Si", 0.5, 1.0, 0.2178], ["Si", 0.6667, 0.3333, 0.2178], ["Si", 0.8333, 0.6667, 0.2178], ["Si", 0.8333, 0.1667, 0.2178], ["C", 0.1667, 0.6667, 0.2314], ["C", 0.3333, 0.0, 0.2314], ["C", 0.1667, 0.1667, 0.2314], ["C", 0.3333, 0.5, 0.2314], ["C", 0.5, 0.8333, 0.2314], ["C", 0.5, 0.3333, 0.2314], ["C", 0.6667, 0.6667, 0.2314], ["C", 0.8333, 0.0, 0.2314], ["C", 0.6667, 0.1667, 0.2314], ["C", 0.8333, 0.5, 0.2314], ["C", 0.0, 0.8333, 0.2314], ["C", 0.0, 0.3333, 0.2314], ["H", 0.1667, 0.6667, 0.2545], ["H", 0.3333, 0.0, 0.2545], ["H", 0.1667, 0.1667, 0.2545], ["H", 0.3333, 0.5, 0.2545], ["H", 0.5, 0.8333, 0.2545], ["H", 0.5, 0.3333, 0.2545], ["H", 0.6667, 0.6667, 0.2545], ["H", 0.8333, 0.0, 0.2545], ["H", 0.6667, 0.1667, 0.2545], ["H", 0.8333, 0.5, 0.2545], ["H", 0.0, 0.8333, 0.2545], ["H", 0.0, 0.3333, 0.2545], ["O", 0.1834, 0.8984, 0.8126], ["O", 0.0184, 0.5207, 0.6273], ["Si", 0.1698, 0.4135, 0.7667], ["O", 0.6038, 0.5459, 0.8617], ["N", 0.0461, 0.8904, 0.6721], ["Si", 0.3007, 0.0705, 0.8065], ["Ga", 0.8413, 0.9715, 0.8477], ["O", 0.7064, 0.4093, 0.8901], ["O", 0.3147, 0.0024, 0.6788], ["O", 0.2146, 0.1458, 0.7896], ["Si", 0.9965, 0.8263, 0.9533], ["O", 0.1208, 0.4518, 0.6698], ["O", 0.8829, 0.9414, 0.8833], ["N", 0.3584, 0.6312, 0.8598], ["Si", 0.4482, 0.3305, 0.7013], ["Si", 0.4731, 0.99, 0.9267], ["Ga", 0.7913, 0.5697, 0.7549], ["Ga", 0.6127, 0.9128, 0.7211], ["O", 0.8429, 0.1912, 0.965], ["O", 0.3285, 0.1659, 0.6272], ["O", 0.3028, 0.6464, 0.6282], ["O", 0.6472, 0.0765, 0.8151], ["O", 0.1966, 0.304, 0.849], ["O", 0.3303, 0.1849, 0.9635], ["O", 0.9049, 0.1544, 0.8298], ["O", 0.4886, 0.8592, 0.7742], ["Ga", 0.95, 0.5472, 0.8131], ["O", 0.4999, 0.001, 0.73], ["Si", 0.5677, 0.6254, 0.9436], ["O", 0.0359, 0.5813, 0.7206], ["O", 0.2359, 0.8236, 0.7503], ["O", 0.5452, 0.3329, 0.6745], ["Si", 0.8981, 0.8361, 0.6499], ["O", 0.8474, 0.7412, 0.7308], ["Ga", 0.8998, 0.926, 0.7457], ["O", 0.7671, 0.7987, 0.6728], ["O", 0.0054, 0.9872, 0.8272], ["O", 0.5052, 0.0005, 0.6278], ["O", 0.6677, 0.8523, 0.6274], ["Si", 0.8853, 0.4358, 0.7102], ["O", 0.6569, 0.1731, 0.6726], ["Ga", 0.1165, 0.0679, 0.691], ["O", 0.3072, 0.6585, 0.9672], ["Si", 0.731, 0.2739, 0.8953], ["Ga", 0.5043, 0.5531, 0.7519], ["Ga", 0.2548, 0.2115, 0.7503], ["O", 0.3532, 0.1547, 0.8365], ["O", 0.8037, 0.8997, 0.7803], ["O", 0.1656, 0.0955, 0.8955], ["N", 0.074, 0.0885, 0.7306], ["O", 0.4634, 0.8514, 0.9107], ["Si", 0.0439, 0.8567, 0.8324], ["O", 0.5188, 0.4968, 0.9668], ["O", 0.8408, 0.168, 0.6304], ["Si", 0.8478, 0.3363, 0.952], ["Si", 0.1112, 0.6531, 0.7511], ["O", 0.6527, 0.6013, 0.9171], ["O", 0.4024, 0.0601, 0.7811], ["O", 0.1918, 0.5742, 0.7647], ["O", 0.5061, 0.9966, 0.9619], ["Ga", 0.6434, 0.9216, 0.7988], ["O", 0.4108, 0.5794, 0.9279], ["O", 0.1438, 0.3764, 0.8015], ["O", 0.8204, 0.3566, 0.8116], ["O", 0.8509, 0.6942, 0.6292], ["Ga", 0.7468, 0.7234, 0.8026], ["Si", 0.9608, 0.1874, 0.7203], ["Ga", 0.6525, 0.9929, 0.6467], ["Si", 0.5936, 0.4683, 0.8929], ["O", 0.8086, 0.0287, 0.7287], ["O", 0.1818, 0.7189, 0.67], ["O", 0.1625, 0.3096, 0.6277], ["O", 0.8517, 0.6853, 0.9663], ["O", 0.8664, 0.3367, 0.9176], ["O", 0.5639, 0.911, 0.6825], ["Si", 0.6865, 0.3308, 0.662], ["Si", 0.4035, 0.9363, 0.7605], ["O", 0.8329, 0.4551, 0.6778], ["O", 0.7617, 0.42, 0.7325], ["O", 0.9857, 0.4806, 0.966], ["O", 0.0005, 0.9734, 0.965], ["N", 0.3137, 0.41, 0.7536], ["O", 0.4026, 0.2179, 0.7275], ["Ga", 0.3347, 0.1709, 0.9248], ["O", 0.8949, 0.29, 0.7084], ["N", 0.4255, 0.3262, 0.8988], ["O", 0.3315, 0.0008, 0.9205], ["O", 0.1714, 0.5446, 0.917], ["Ga", 0.01, 0.2736, 0.6538], ["O", 0.4837, 0.489, 0.6288], ["Si", 0.1846, 0.8677, 0.661], ["O", 0.0918, 0.5713, 0.8362], ["Ga", 0.4866, 0.0333, 0.689], ["O", 0.7018, 0.3361, 0.9642], ["O", 0.5465, 0.4983, 0.7131], ["O", 0.7658, 0.2277, 0.8642], ["Ga", 0.6945, 0.6889, 0.7039], ["O", 0.686, 0.3471, 0.6279], ["O", 0.1367, 0.8213, 0.9658], ["Ga", 0.1999, 0.4858, 0.8404], ["Si", 0.0267, 0.9329, 0.8918], ["O", 0.993, 0.8287, 0.919], ["O", 0.2931, 0.2777, 0.6832], ["O", 0.581, 0.7336, 0.729], ["Ga", 0.3381, 0.3235, 0.6438], ["O", 0.1797, 0.8544, 0.6262], ["O", 0.6392, 0.7784, 0.962], ["O", 0.6057, 0.1341, 0.9113], ["O", 0.9747, 0.6188, 0.7733], ["Ga", 0.5384, 0.6659, 0.8536], ["Si", 0.2503, 0.5247, 0.9448], ["Ga", 0.0991, 0.1942, 0.8169], ["O", 0.0265, 0.2861, 0.7508], ["Ga", 0.304, 0.2347, 0.8681], ["O", 0.1843, 0.3735, 0.9631], ["Ga", 0.3342, 0.6758, 0.8973], ["Si", 0.1599, 0.5876, 0.6491], ["N", 0.6745, 0.8131, 0.8293], ["Si", 0.7835, 0.214, 0.8298], ["O", 0.9976, 0.1568, 0.6848], ["O", 0.0648, 0.8493, 0.8662], ["O", 0.964, 0.9777, 0.6277], ["O", 0.9038, 0.7048, 0.8204], ["N", 0.6476, 0.5683, 0.778]]}, "definitions": "The barrier for holes is the channel's valence edge less the insulator's, and that for electrons is the insulator's conduction edge less the channel's. By our own rule, the glass's valence edge passes over one filled level for every 20 anions, which in oxides usually puts it 0.2 to 0.7 eV under the highest, and with nitrogen can put it further. Its conduction edge passes over up to as many empty levels that are spread over fewer than ten atoms.", "run_times": ["r²SCAN and HSE06 on the channel's crystal (8 atoms): 8 s on 16 vCPUs (Intel Xeon).", "melt, quench and vibrations of the glass with PET-MAD, 6 runs (123 atoms): 1,172 to 3,433 s each on 4 vCPUs (AMD EPYC, Intel Xeon).", "r²SCAN relaxation of the glass in the DFT code, 6 runs (123 atoms): 211 to 495 s each on 16 vCPUs (AMD EPYC, Intel Xeon).", "levels of the glass in the DFT code, once with HSE06 and twice with dielectric-dependent PBE0, 6 runs (123 atoms): 395 to 811 s each on 16 vCPUs (AMD EPYC, Intel Xeon).", "melt and quench of the insulator on the channel with PET-MAD, 10 runs (292 atoms): 1,325 to 2,921 s each on 16 vCPUs (AMD EPYC).", "r²SCAN relaxation of the stack in the DFT code, 10 runs (388 atoms): 218 to 631 s each on 16 vCPUs (Intel Xeon)."]}